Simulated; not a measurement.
{"formula": "Rb3LiMn2Cl9", "space_group": "P-3m1", "property": "band gap", "method": {"name": "HSE06, without phonons or spin–orbit coupling", "program": "dft", "known_error": "In our tests HSE06 and r²SCAN disagreed on which magnets are half-metals, as on Co₂MnSi and Co₂FeSi, and we have no test of one spin's gap against measurement."}, "notes": ["HSE06 exaggerates a metal's splitting of the spins, and can make a half-metal of one that really has no such gap, or no moments.", "The calculation keeps the crystal's symmetry, so it could miss a gap that needs orbitals or charges to order, or atoms to pair.", "The remaining notes are on the crystal's structure and ground state.", "r²SCAN+U+rVV10 can choose the wrong magnetic order, or give one to a crystal that really has none."], "caution": "The crystal's structure or ground state is in some doubt; see the notes after the results.", "values": {"band_gap_eV": 0.0, "gap_of_one_spin_eV": 5.13, "sizes_of_the_largest_moments_within_atomic_spheres_μB": {"Mn": 4.19}}, "structure": {"cell": {"a": 6.993, "c": 8.607}, "sites": [["Rb", "1a", 0, 0, 0], ["Rb", "2d", "1/3", "2/3", 0.3428], ["Li", "1b", 0, 0, 0.5], ["Mn", "2d", "1/3", "2/3", 0.8265], ["Cl", "3e", 0.5, 0, 0], ["Cl", "6i", 0.1679, 0.8321, 0.6733]], "relaxed_in": "r²SCAN+U+rVV10 (U = 1.7 eV on Mn)", "starting_structure": "a calculated one from the Alexandria database"}, "ground_state": {"method": "r²SCAN+U+rVV10", "program": "dft", "energy_above_hull_meV_per_atom": 2, "band_gap_eV": 0.0, "magnetic_order": "ferromagnetic"}, "notes_on_the_results": {"notes": ["It is a half-metal in HSE06: the minority spin has a gap of 5.13 eV, with the Fermi level about 1.2 eV above the gap's lower edge.", "In r²SCAN+U+rVV10 it is a half-metal too.", "The remaining notes are on the crystal's structure and ground state.", "The ground state's Fermi level lies about 0.3 eV below a gap of about 3.1 eV, with 1 hole between them for every 15 atoms.", "The crystal comes out as a metal with its U, which suits insulators: a U favours moments, and an order of charges or orbitals that would open a gap can be missed."]}, "run_times": {"this_property": ["HSE06 single point with band energies (15 atoms, 4×4×4 k-mesh, bands at 4 k-points, spin-polarised): 1.7 min on 16 vCPUs (Intel Xeon).", "HSE06 single point with band energies (15 atoms, 4×4×4 k-mesh, bands at 4 k-points, spin-polarised): 36 s on 32 vCPUs (AMD EPYC).", "PBEsol+U single point, 2 runs (15 atoms, 9 k-points, spin-polarised): 4 s each on 4 vCPUs (AMD EPYC).", "PBEsol+U search for the lowest filling of the orbitals (15 atoms, 9 k-points, spin-polarised, light settings): 4 s on 4 vCPUs (AMD EPYC).", "Together these used 47 vCPU-minutes."]}}